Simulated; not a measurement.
{"formula": "PbSiO3", "space_group": "P2/c", "property": "effective masses", "method": {"name": "r²SCAN without spin–orbit coupling or phonons, as the bare bands' conductivity masses, averaged over each edge's carriers at 300 K", "program": "The DFT code and BoltzTraP2 26.3.1", "known_error": "Without spin–orbit coupling, masses in compounds of Tl, Pb, Bi, Po or At can be far off, and in our tests on two lead chalcogenides were about four times the measured ones or more."}, "notes": ["A carrier's mass is the harmonic mean over directions.", "The distance to the next band is the least at one k-point, among the states within 0.1 eV of the edge.", "Spin–orbit coupling on its heavy atoms can change the masses markedly.", "Coordinates of k are in the reciprocal axes of the conventional cell.", "The remaining notes are on the crystal's structure and ground state.", "The gap in r²SCAN is typically 20 to 30% too narrow, by our tests.", "With spin–orbit coupling a gap in r²SCAN is usually too narrow, so it needn't be nearer the real one than the gap without."], "caution": "Some of these results are doubtful; see the notes after them.", "values": {"electron_mass_mₑ": 1.1, "electron_masses_by_direction_mₑ": {"along b": 0.53, "at 19° from the normal to the ab plane": 1.6, "at 19° from a": 4.6}, "electron_density_of_states_mass_mₑ": 1.7, "effective_density_of_conduction_states_at_300_K_per_cm3": 5.8e+19, "conduction_bottom_at": "zone-boundary point k = (0, 0.5, 0)", "distance_to_the_next_conduction_band_eV": 0.0, "hole_mass_mₑ": 2.8, "hole_masses_by_direction_mₑ": {"along b": 1.2, "along [101]": 5.1, "at 9° from [10−1]": 13}, "hole_density_of_states_mass_mₑ": 4.6, "effective_density_of_valence_states_at_300_K_per_cm3": 2.5e+20, "valence_top_at": "near k = (0.17, 0.5, 0.37)", "distance_to_the_next_valence_band_eV": 0.0}, "structure": {"cell": {"a": 11.251, "b": 7.059, "c": 13.023, "beta": 119.75}, "sites": [["Pb", "4g", 0.1284, 0.4395, 0.1747], ["Pb", "4g", 0.1998, 0.1942, 0.9002], ["Pb", "4g", 0.4365, 0.117, 0.3464], ["Si", "4g", 0.1382, 0.0943, 0.6079], ["Si", "4g", 0.2497, 0.3194, 0.4623], ["Si", "4g", 0.4634, 0.3729, 0.8456], ["O", "2a", 0, 0, 0], ["O", "2f", 0.5, 0.7268, 0.25], ["O", "4g", 0.1006, 0.2153, 0.695], ["O", "4g", 0.1412, 0.4552, 0.3567], ["O", "4g", 0.1839, 0.2611, 0.5456], ["O", "4g", 0.2465, 0.0734, 0.1688], ["O", "4g", 0.2832, 0.1313, 0.4114], ["O", "4g", 0.3629, 0.4482, 0.2887], ["O", "4g", 0.388, 0.4444, 0.5445], ["O", "4g", 0.4002, 0.209, 0.8912]], "relaxed_in": "r²SCAN", "starting_structure": "a measured one from the Crystallography Open Database"}, "ground_state": {"method": "r²SCAN", "program": "dft", "energy_above_hull_meV_per_atom": 0, "magnetic_order": "none"}, "notes_on_the_results": {"notes": ["HSE06 puts the valence top at zone-boundary point k = (0.5, 0.5, 0), so the holes' masses may differ from these.", "The remaining notes are on the crystal's structure and ground state.", "The ground state's band edges weren't searched for again with spin–orbit coupling, so its gap with that may be too wide."]}, "run_times": {"this_property": ["r²SCAN single point with band energies, 7 runs (60 atoms, 12 k-points): from 12 s (bands at 1 k-point) to 2.5 min (bands at 320 k-points) on 16 vCPUs (AMD EPYC), summing to 9.8 min.", "BoltzTraP2, band interpolation and Boltzmann transport (60 atoms, 8 bands, 443 irreducible k-points): 8 s on 4 vCPUs (AMD EPYC).", "Together these used 2.6 vCPU-hours."]}}